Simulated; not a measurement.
{"formula": "Y3Ga5O12", "space_group": "Ia-3d", "property": "the elastic constants, and the bulk, shear and Young's moduli", "method": {"name": "small strains, starting from the crystal as relaxed in revTPSS", "program": "VASP 6.6.1", "run_in": "revTPSS", "as_run": ["VASP strained the relaxed crystal, in revTPSS."], "in_general": "The cell is strained slightly along each independent direction, its atoms are relaxed, and the elastic constants are read from the stresses, in the ground state's own method and magnetic order. The moduli are Hill's means for a dense polycrystal at 0 K. They say how a perfect crystal gives at first, and nothing of when it yields or breaks. Our DFT code, VASP or ABINIT gives the forces and stresses, and our own scripts fit the constants to them. Outside our DFT code they also relax the atoms, and they correct VASP's stress for its cutoff."}, "notes": ["VASP strained the relaxed crystal, in revTPSS."], "structure": {"cell": {"a": 12.345}, "sites": [["Y", "24c", 0.125, 0, 0.25], ["Ga", "16a", 0, 0, 0], ["Ga", "24d", 0.375, 0, 0.25], ["O", "96h", 0.027, 0.0562, 0.65]], "relaxed_in": "revTPSS", "starting_structure": "a measured one from the Crystallography Open Database"}, "values": {"bulk_modulus_in_GPa": 165, "shear_modulus_in_GPa": 82, "Young's_modulus_in_GPa": 210}, "notes_on_the_results": {"notes": ["Elastic constants in GPa (atoms relaxed under strains of about 1%): C₁₁ = 267, C₁₂ = 114, C₄₄ = 85.3.", "A polycrystal, by Hill's mean: bulk modulus 165 GPa, shear modulus 81.7 GPa, Young's modulus 210 GPa, Poisson's ratio 0.29."]}, "run_times": {"this_calculation": ["The learned potential PET-OMat, finite-difference Hessian to precondition DFT's relaxation, 2 runs (80 atoms): 18 to 19 s each on 4 vCPUs (Intel Xeon).", "VASP, revTPSS relaxation in a fixed cell for the elastic constants, 2 runs (80 atoms, 3×3×3 k-mesh, 3 steps): 31 to 43 min each on 32 vCPUs.", "Together these used 39 vCPU-hours."]}}